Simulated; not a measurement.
{"material": "amorphous SiO₂/largely crystalline HfO₂ with an oxide layer of 50% Ce and 50% Sr", "family": "dipole layers between amorphous silica and largely crystalline hafnia", "design": {"dopant": "Sr", "codopant": "Ce", "share": 50}, "added_cations_1e14_per_cm2": {"Ce": 3.63, "Sr": 3.63}, "method": "Learned potentials made this structure. NEP89 quenched the two films, and PET-MAD relaxed them, and then, with every mass set to 25 u, melted the middle of the stack at 5000 K, held it at 3200 K for 4.5 ps, cooled it to 1400 K in 9 ps and then to 100 K, and relaxed it. r²SCAN at 500 eV (PAW, Γ point, dipole correction) then relaxed it for up to 12 steps, towards 0.12 eV/Å. Atoms tagged 0 stayed where the potentials put them, and those tagged 2 moved as one body. The undoped stacks' and crystalline oxides' values were calculated beforehand in the DFT code, with the same PAW files. A threshold shift is the vacuum step of a blank, which is the same stack with a layer of HfO₂, less this stack's.", "check_against_measurements": "This method missed its check: for six elements, differences between mean shifts were 0.32 V off, where 0.25 was allowed and predicting no change gives 0.44. That supports a large change's direction, and not its size. The other quantities are unchecked. No measured shift was compared for Ce. Measured with Sr alone, in other stacks: the most negative of five caps of unknown dose (Kirsch et al., Applied Physics Letters, 2008), whose shifts were 0.25 to 0.6 V in size (Sivasubramani et al., VLSI Symposium 2007).", "limits": "There is no silicon channel, gate metal or fixed charge, and the layer was put at the interface by hand. The potentials have no explicit long-range electrostatics. PET-MAD's energies favour large dipoles more than r²SCAN's do, so it probably exaggerates differences between layers. The slab's free faces can set its gap. The melt's height is fixed by an assumed volume for each oxide, which the added thickness mostly repeats.", "note": "This is one small glass. Its step scatters from glass to glass by 0.6 to 1.2 V, depending on the layer, so only the mean of many is a prediction. A state's shares are as the DFT code divides it among the atoms, and another division would give other shares.", "zero_of_the_shifts": "The blank only adds HfO₂ to HfO₂, which should shift nothing, yet its vacuum step lies 0.26 ± 0.05 V from that of the stack with no layer, for an unknown cause. So the zero of these shifts is unsure by about that much, and those from the blank were mostly more negative than the measured ones.", "threshold_shift_of_all_cells_V": {"mean": -0.709, "standard_error": 0.071, "cells": 123, "mean_from_the_stack_with_no_layer": -0.44}, "r2SCAN": {"vacuum_step_hafnia_less_silica_eV": -1.812, "slab_gap_eV": 1.992, "highest_filled_state_shares": {"O": 0.78, "Si": 0.0, "Hf": 0.01, "Sr": 0.01, "Ce": 0.19}, "lowest_empty_state_shares": {"O": 0.04, "Si": 0.0, "Hf": 0.0, "Sr": 0.0, "Ce": 0.95}, "threshold_shift_V": -0.045, "largest_force_left_eV_per_angstrom": 0.1, "dopants": {"Ce": {"effective_coordination_number": 4.57, "oxygen_bond_angstrom": 2.192, "share_of_its_oxygens_on_Si": 0.45, "share_of_its_oxygens_on_Hf": 0.4}, "Sr": {"effective_coordination_number": 5.26, "oxygen_bond_angstrom": 2.507, "share_of_its_oxygens_on_Si": 0.35, "share_of_its_oxygens_on_Hf": 0.47}}, "Si_O_Si_bridges": 42, "oxygens_on_one_Si": 12, "O_O_bonds": 0}, "structure_from_the_learned_potentials": {"cell_angstrom": [10.5, 10.5, 30.0], "elements": "O O Si O Si O O O O O Si Si O O O O O O O Si O O Si O O O O O Si O O O O Si O Si O Si O O Si O O O Si O O O Si O Si Si Si Si Si O O O O O O O O O Si Si Si Si O Si O Si Hf O O O Hf Hf O O O O O O Hf Hf O O O O O O O O O O O O O O O Hf Hf O O Hf Hf O O Hf Hf O O O Hf O O Hf Hf Hf O Hf O O O O O Hf O O Hf Hf O Hf O O O O Hf Hf O O Hf Hf O O O O O O Sr O Sr Ce Sr Sr O Ce Ce O O O O Ce", "tags": "00010011011110000011101100110101000001010110010010111111110011111000000011221221212122212111122122222211211112222122112211212112221121111212111211111111111111111111", "positions_angstrom": [[3.497, 2.172, 6.589], [4.709, 10.22, 8.916], [0.591, 2.062, 8.951], [7.446, 2.544, 9.572], [2.102, 1.363, 6.599], [1.678, 7.81, 5.491], [0.666, 2.28, 10.518], [2.09, 4.407, 11.445], [9.574, 1.588, 8.607], [8.521, 0.351, 10.784], [6.743, 3.906, 9.989], [9.095, 5.18, 11.822], [5.508, 3.773, 10.994], [1.025, 2.388, 5.933], [9.637, 4.157, 6.682], [4.038, 8.484, 6.143], [7.383, 0.137, 8.558], [5.687, 0.768, 6.749], [4.954, 8.442, 11.044], [3.084, 5.472, 12.163], [9.809, 6.269, 10.834], [10.448, 8.305, 9.224], [4.531, 1.017, 9.931], [7.842, 4.611, 10.962], [1.365, 6.654, 7.871], [8.922, 6.267, 8.302], [8.131, 8.193, 10.076], [2.384, 7.987, 10.145], [2.509, 8.99, 6.249], [6.384, 7.616, 18.524], [2.26, 10.498, 5.724], [3.115, 1.067, 10.759], [4.19, 7.248, 8.52], [8.236, 1.189, 9.426], [9.948, 6.637, 5.956], [6.011, 10.142, 7.89], [7.526, 5.428, 6.262], [3.959, 7.491, 10.145], [5.747, 3.474, 6.664], [5.32, 10.024, 13.271], [4.978, 2.168, 7.203], [8.002, 2.342, 17.044], [8.34, 5.59, 13.162], [4.911, 2.234, 8.846], [9.001, 5.64, 6.81], [9.939, 9.02, 11.922], [5.216, 6.1, 6.624], [1.629, 1.094, 8.147], [0.989, 3.277, 11.746], [0.963, 3.523, 8.31], [5.751, 8.634, 12.494], [9.302, 7.202, 9.571], [5.488, 1.077, 12.744], [2.68, 1.108, 12.384], [8.51, 9.29, 11.259], [3.958, 6.085, 10.928], [2.29, 6.609, 13.013], [1.552, 2.218, 12.824], [6.573, 4.87, 8.716], [2.074, 9.091, 7.802], [6.53, 2.139, 13.335], [5.644, 0.937, 11.108], [10.14, 4.007, 12.234], [4.012, 1.668, 13.139], [6.38, 8.893, 17.414], [6.244, 4.941, 7.109], [4.938, 7.596, 7.151], [1.471, 7.997, 8.797], [6.199, 8.6, 7.424], [1.042, 6.544, 6.272], [1.518, 5.007, 5.989], [0.704, 3.779, 6.708], [9.805, 9.014, 20.342], [2.973, 10.206, 18.773], [6.366, 6.499, 22.694], [9.866, 3.976, 22.504], [4.53, 1.163, 19.09], [8.115, 5.384, 22.986], [8.111, 9.263, 24.44], [4.582, 2.567, 20.673], [6.365, 3.975, 22.502], [8.236, 5.118, 20.777], [2.865, 6.498, 22.696], [10.058, 5.02, 18.828], [4.615, 5.385, 22.986], [1.114, 0.136, 22.972], [8.118, 6.824, 24.506], [6.23, 2.332, 18.848], [9.864, 1.256, 22.686], [1.121, 10.347, 20.71], [4.681, 10.356, 20.764], [5.008, 8.809, 16.574], [6.404, 5.055, 19.032], [4.612, 9.264, 24.444], [4.615, 6.823, 24.509], [2.832, 2.272, 18.88], [6.362, 9.227, 22.49], [4.613, 4.01, 24.455], [9.865, 6.501, 22.684], [4.613, 1.568, 24.501], [9.865, 9.23, 22.488], [6.366, 7.974, 24.076], [4.486, 6.233, 19.027], [2.196, 8.696, 15.53], [2.865, 9.225, 22.49], [6.329, 3.656, 20.469], [9.921, 3.682, 20.401], [8.149, 2.583, 20.425], [8.108, 7.809, 20.423], [1.114, 5.384, 22.985], [9.865, 7.972, 24.071], [1.116, 4.01, 24.457], [1.114, 1.568, 24.503], [2.719, 5.034, 18.954], [2.865, 7.973, 24.077], [2.864, 1.251, 22.684], [6.313, 4.844, 15.016], [2.914, 8.927, 20.338], [9.865, 2.717, 24.084], [6.364, 2.717, 24.082], [8.098, 5.438, 17.07], [1.152, 1.077, 19.01], [8.113, 4.01, 24.458], [7.753, 8.888, 16.615], [2.863, 3.974, 22.501], [2.793, 7.503, 18.779], [10.02, 2.361, 18.711], [4.613, 0.135, 22.97], [1.11, 6.823, 24.506], [6.364, 1.251, 22.688], [8.16, 1.334, 18.805], [2.831, 3.654, 20.424], [8.114, 1.568, 24.504], [8.238, 6.231, 18.977], [1.102, 7.856, 20.688], [4.718, 5.491, 17.151], [9.987, 7.558, 18.687], [1.113, 9.263, 24.443], [1.141, 6.386, 19.335], [8.114, 0.138, 22.971], [8.043, 10.352, 20.793], [4.678, 7.823, 20.463], [6.412, 8.964, 20.391], [2.864, 2.717, 24.08], [4.072, 4.818, 13.266], [4.579, 5.098, 20.8], [10.09, 7.941, 14.618], [1.245, 0.682, 16.988], [2.217, 10.197, 12.977], [6.404, 10.15, 18.589], [3.973, 6.728, 15.129], [7.351, 8.939, 12.338], [10.236, 9.141, 16.691], [6.321, 3.991, 16.932], [7.764, 7.171, 14.805], [9.878, 3.684, 16.701], [1.097, 2.562, 20.653], [6.18, 4.324, 12.972], [3.205, 10.334, 16.221], [4.5, 1.219, 17.001], [9.722, 10.347, 18.804], [1.078, 5.114, 20.914], [5.606, 7.38, 13.472], [0.982, 8.384, 13.248]]}, "structure_after_r2SCAN": {"cell_angstrom": [10.5, 10.5, 30.0], "elements": "O O Si O Si O O O O O Si Si O O O O O O O Si O O Si O O O O O Si O O O O Si O Si O Si O O Si O O O Si O O O Si O Si Si Si Si Si O O O O O O O O O Si Si Si Si O Si O Si Hf O O O Hf Hf O O O O O O Hf Hf O O O O O O O O O O O O O O O Hf Hf O O Hf Hf O O Hf Hf O O O Hf O O Hf Hf Hf O Hf O O O O O Hf O O Hf Hf O Hf O O O O Hf Hf O O Hf Hf O O O O O O Sr O Sr Ce Sr Sr O Ce Ce O O O O Ce", "tags": "00010011011110000011101100110101000001010110010010111111110011111000000011221221212122212111122122222211211112222122112211212112221121111212111211111111111111111111", "positions_angstrom": [[3.497, 2.172, 6.589], [4.709, 10.22, 8.916], [0.591, 2.062, 8.951], [7.442, 2.541, 9.558], [2.102, 1.363, 6.599], [1.678, 7.81, 5.491], [0.676, 2.263, 10.518], [2.115, 4.412, 11.384], [9.574, 1.588, 8.607], [8.533, 0.363, 10.786], [6.75, 3.901, 9.976], [9.11, 5.176, 11.794], [5.509, 3.773, 10.974], [1.025, 2.388, 5.933], [9.637, 4.157, 6.682], [4.038, 8.484, 6.143], [7.383, 0.137, 8.558], [5.687, 0.768, 6.749], [4.945, 8.467, 11.031], [3.102, 5.468, 12.13], [9.817, 6.267, 10.814], [10.448, 8.305, 9.224], [4.545, 1.021, 9.924], [7.859, 4.593, 10.943], [1.365, 6.654, 7.871], [8.922, 6.267, 8.302], [8.136, 8.198, 10.08], [2.386, 7.977, 10.145], [2.509, 8.99, 6.249], [6.444, 7.743, 18.386], [2.26, 10.498, 5.724], [3.135, 1.103, 10.753], [4.19, 7.248, 8.52], [8.236, 1.189, 9.426], [9.948, 6.637, 5.956], [6.011, 10.142, 7.89], [7.526, 5.428, 6.262], [3.964, 7.498, 10.138], [5.747, 3.474, 6.664], [5.325, 10.041, 13.259], [4.978, 2.168, 7.203], [8.036, 2.506, 16.935], [8.367, 5.592, 13.135], [4.911, 2.234, 8.846], [9.001, 5.64, 6.81], [9.938, 9.026, 11.938], [5.216, 6.1, 6.624], [1.629, 1.094, 8.147], [1.018, 3.289, 11.709], [0.963, 3.523, 8.31], [5.756, 8.659, 12.468], [9.302, 7.207, 9.563], [5.52, 1.09, 12.735], [2.72, 1.142, 12.37], [8.523, 9.3, 11.255], [3.997, 6.091, 10.916], [2.292, 6.604, 12.964], [1.606, 2.266, 12.809], [6.573, 4.87, 8.716], [2.074, 9.091, 7.802], [6.571, 2.148, 13.314], [5.659, 0.937, 11.101], [10.168, 4.013, 12.201], [4.048, 1.687, 13.143], [6.418, 9.018, 17.274], [6.244, 4.941, 7.109], [4.938, 7.596, 7.151], [1.471, 7.997, 8.797], [6.199, 8.6, 7.424], [1.042, 6.544, 6.272], [1.518, 5.007, 5.989], [0.704, 3.779, 6.708], [9.847, 9.147, 20.202], [3.015, 10.338, 18.633], [6.415, 6.628, 22.552], [9.915, 4.106, 22.362], [4.554, 1.292, 18.936], [8.164, 5.513, 22.844], [8.16, 9.392, 24.298], [4.61, 2.701, 20.525], [6.414, 4.104, 22.36], [8.286, 5.256, 20.644], [2.914, 6.628, 22.553], [10.096, 5.169, 18.694], [4.664, 5.514, 22.844], [1.163, 0.266, 22.83], [8.167, 6.953, 24.364], [6.28, 2.438, 18.738], [9.913, 1.385, 22.544], [1.169, 10.477, 20.563], [4.727, 10.489, 20.624], [5.027, 8.918, 16.465], [6.446, 5.174, 18.91], [4.662, 9.393, 24.302], [4.664, 6.953, 24.367], [2.866, 2.417, 18.728], [6.411, 9.356, 22.348], [4.662, 4.139, 24.313], [9.914, 6.631, 22.542], [4.662, 1.698, 24.358], [9.914, 9.359, 22.346], [6.415, 8.103, 23.934], [4.526, 6.368, 18.907], [2.215, 8.755, 15.392], [2.914, 9.354, 22.348], [6.363, 3.769, 20.341], [9.972, 3.818, 20.261], [8.203, 2.724, 20.296], [8.147, 7.945, 20.297], [1.163, 5.514, 22.843], [9.914, 8.101, 23.929], [1.165, 4.14, 24.315], [1.163, 1.697, 24.361], [2.758, 5.176, 18.813], [2.914, 8.102, 23.935], [2.913, 1.38, 22.542], [6.341, 4.915, 14.935], [2.96, 9.065, 20.197], [9.914, 2.847, 23.942], [6.414, 2.846, 23.94], [8.121, 5.566, 16.951], [1.198, 1.208, 18.86], [8.162, 4.139, 24.316], [7.782, 9.015, 16.46], [2.912, 4.104, 22.359], [2.838, 7.643, 18.656], [10.068, 2.502, 18.57], [4.662, 0.264, 22.828], [1.159, 6.952, 24.364], [6.413, 1.381, 22.546], [8.215, 1.473, 18.69], [2.864, 3.787, 20.279], [8.163, 1.697, 24.362], [8.27, 6.37, 18.859], [1.144, 7.987, 20.564], [4.76, 5.611, 17.042], [10.021, 7.708, 18.566], [1.162, 9.392, 24.3], [1.18, 6.532, 19.209], [8.164, 0.267, 22.829], [8.085, 10.493, 20.649], [4.733, 7.958, 20.323], [6.454, 9.103, 20.251], [2.914, 2.846, 23.938], [4.068, 4.816, 13.25], [4.621, 5.23, 20.667], [10.134, 7.892, 14.603], [1.296, 0.778, 16.851], [2.245, 10.24, 12.957], [6.448, 10.268, 18.442], [3.976, 6.805, 15.056], [7.352, 8.971, 12.322], [10.256, 9.278, 16.557], [6.355, 4.089, 16.848], [7.787, 7.204, 14.752], [9.914, 3.858, 16.571], [1.14, 2.689, 20.512], [6.187, 4.339, 12.932], [3.252, 10.438, 16.046], [4.538, 1.341, 16.868], [9.761, 10.483, 18.669], [1.124, 5.245, 20.772], [5.62, 7.391, 13.424], [1.021, 8.402, 13.239]]}, "run_times": ["melt and quench of 2 cells with the learned potential PET-MAD, 64 runs (164 atoms): 2,319 to 6,924 s each on 4 vCPUs (AMD EPYC, Intel Xeon).", "r²SCAN relaxation, 128 runs (164 atoms): 512 to 8,379 s each on 16 vCPUs (AMD EPYC, Intel Xeon).", "HSE06 single point, 4 runs (164 atoms): 915 to 1,430 s each on 16 vCPUs (Intel Xeon)."]}